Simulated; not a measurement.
{"material": "amorphous In₆₇Sn₃₃ oxide", "nominal_atomic_percent": {"In": 25.14, "O": 62.48, "Sn": 12.38}, "how_its_cells_were_made": "The learned potential PET-MAD-S 1.6 cooled 6 melts of about 100 atoms (starting temperature 3700 to 4100 K) at 81 to 91 K/ps, with its pressure corrected to DFT's, to 45% of their starting temperature, and then to 300 K in a few ps. VASP, in r²SCAN+rVV10 without spin, then relaxed each glass's atoms and volume at 0 K. Springs kept the hot anions from pairing. So fast a quench leaves more disorder than a real glass has, and the composition may really crystallise or unmix.", "cell": "Number 3 of 6. One cell's values scatter about the glass's.", "atoms_in_the_cell": {"In": 26, "O": 65, "Sn": 13}, "structure": {"method": "A learned potential's quench, last relaxed in r²SCAN+rVV10 by our DFT code.", "cubic_cell_side_angstrom": 10.99, "positions_angstrom": {"In": [[7.2, 6.03, 8.75], [1.83, 2.39, 7.85], [9.53, 8.39, 8.21], [2.55, 10.35, 6.38], [7.09, 9.33, 10.16], [7.37, 4.67, 1.27], [4.89, 3.77, 10.01], [4.56, 6.86, 10.34], [4.04, 9.56, 1.3], [10.45, 0.36, 9.39], [2.05, 1.49, 0.22], [7.55, 10.87, 7.16], [6.76, 7.82, 2.18], [5.46, 1.36, 1.42], [1.44, 3.9, 4.72], [5.41, 10.15, 4.31], [7.99, 1.72, 10.84], [1.88, 9.01, 9.68], [9.72, 5.07, 6.45], [1.62, 5.67, 0.2], [9.82, 7.64, 0.38], [10.72, 3.06, 1.61], [8.59, 8.35, 5.11], [7.91, 1.93, 4.06], [7.57, 2.89, 7.53], [3.61, 4.19, 2.18]], "O": [[9.6, 9.7, 6.34], [7.66, 1.17, 2.03], [3.07, 6.21, 6.33], [0.67, 1.9, 4.83], [0.7, 2.44, 9.74], [5.93, 9.62, 8.36], [3.47, 0.46, 4.72], [2.55, 7.09, 9.98], [5.7, 6.63, 5.43], [5.27, 4.07, 5.36], [5.59, 8.24, 0.44], [9.45, 0.47, 3.8], [3.23, 4.02, 8.66], [6.38, 3.0, 0.31], [5.93, 4.19, 8.11], [5.14, 6.74, 8.25], [3.8, 5.13, 0.36], [10.49, 7.82, 4.19], [8.0, 3.98, 5.81], [1.7, 8.76, 7.42], [3.05, 5.44, 3.68], [4.81, 8.3, 3.22], [10.51, 6.9, 7.19], [4.21, 8.93, 5.87], [2.71, 2.77, 3.52], [10.8, 5.56, 10.24], [8.7, 6.37, 1.76], [9.54, 0.47, 0.31], [8.12, 9.03, 0.9], [7.8, 9.17, 3.4], [3.83, 9.84, 10.15], [0.43, 5.59, 5.21], [10.81, 8.67, 9.83], [0.62, 0.57, 7.25], [9.02, 2.13, 8.99], [3.37, 0.74, 7.76], [0.6, 1.25, 1.86], [5.12, 2.89, 2.81], [7.72, 7.47, 7.12], [6.24, 1.33, 7.97], [8.57, 6.22, 4.67], [8.7, 4.68, 8.32], [9.18, 3.57, 0.33], [6.31, 0.29, 10.58], [1.38, 10.96, 9.98], [6.8, 9.53, 5.77], [10.5, 9.28, 1.8], [8.28, 7.53, 9.75], [6.3, 5.52, 10.56], [8.66, 1.4, 6.16], [1.7, 3.71, 1.06], [3.17, 0.59, 1.81], [0.47, 6.7, 1.85], [3.01, 3.19, 6.13], [0.14, 3.79, 7.48], [1.03, 10.29, 4.35], [2.09, 7.92, 4.55], [6.13, 5.84, 2.71], [7.81, 3.81, 3.19], [10.66, 4.14, 3.32], [4.06, 1.83, 10.45], [6.07, 1.2, 4.86], [2.27, 8.65, 1.52], [5.58, 10.51, 2.29], [8.66, 10.26, 8.83]], "Sn": [[4.22, 4.72, 7.06], [4.79, 0.34, 9.13], [3.92, 7.04, 4.48], [4.41, 2.34, 4.7], [1.84, 0.91, 3.39], [1.25, 7.18, 6.24], [6.85, 5.08, 4.48], [8.92, 10.49, 2.06], [10.1, 6.04, 3.26], [10.24, 3.84, 9.38], [10.45, 0.44, 5.58], [5.76, 8.15, 6.92], [0.94, 8.59, 2.96]]}}, "density": {"method": "The volume that VASP's r²SCAN+rVV10 gave after the learned potential's quench.", "known_error": "It was 4% from the measured density (root mean square) in 45 oxide glasses and dense films.", "g_per_cm3": 6.97}, "thermal_conductivity": {"method": "Calculated by the harmonic theory of Allen and Feldman, in r²SCAN+rVV10 without spin, by our plane-wave PAW DFT code. That relaxed the cell's atoms again at its volume, to 0.003 eV/Å, and found its force constants by perturbation theory, at 500 eV and Γ. They were interpolated to 4×4×4 wavevectors, with the long-ranged forces of the Born charges. A mode's diffusivity sums its couplings to the others by the heat flux, and we gave that sum's delta function a Gaussian's standard deviation of 0.99 meV, which is four spacings of the lower half of the modes. The modes have Bose–Einstein statistics, and the structure is frozen at every temperature. Anharmonicity, the long free paths of sound waves, any electrons' heat and a film's interfaces are left out.", "known_error": "It usually reads low, and it failed its check on films. For about 55 bulk oxide glasses at room temperature, it gave a median 0.8 of the measured value, and 0.65 to 1.1 for eight in ten. About a quarter of those were measured as diffusivities, which we multiplied by our own heat capacities. For 19 oxide and nitride films the median was 0.8 too, but that range was 0.5 to 1.6, and it predicted the changes between one laboratory's films no better than assuming none. In–Zn and In–Ga–Zn oxides read 0.45 to 0.75, and no oxide of Hf or Zr could be checked. Other temperatures are nearly unchecked, and the cold values can be much lower still, as Si₃N₄'s was at 100 K.", "cautions": ["Some of these results are doubtful; see the notes after them."], "at_300_k_w_per_m_k": 0.837, "along_x_y_and_z_at_300_k_w_per_m_k": [0.813, 0.851, 0.846], "by_temperature_w_per_m_k": {"100 K": 0.458, "150 K": 0.609, "200 K": 0.714, "250 K": 0.787, "300 K": 0.837, "400 K": 0.897, "500 K": 0.93, "600 K": 0.949}, "notes_on_the_results": {"cautions": ["In this cell, the Bragg reflections are near or over our limit for a glass, so there may be some crystalline order."]}}, "dielectric_response": {"method": "Perturbation theory in r²SCAN+rVV10 by our DFT code, on a shifted 2×2×2 mesh, with the ions' part from the harmonic modes at Γ. One soft mode can dominate that part in a cell.", "known_error": "These weren't themselves checked against measurements. In 356 oxide cells both constants were a median 2% above those of a method in VASP, whose static constant erred by about 25% against measured oxides. That one was 1.6 to 1.8 times too high for five of nine films with much La or Zr, and only 0.4 to 0.6 of the four highest measured constants, those of Nb₂O₅, SrTa₂O₆, LaLuO₃ and a bismuth borate.", "electronic_dielectric_constant": 4.52, "static_dielectric_constant": 17.6, "mean_born_charges_e": {"In": 3.35, "O": -2.16, "Sn": 4.09}}, "run_times": ["r²SCAN+rVV10 relaxation, perturbation theory with a field and Allen–Feldman sums in our DFT code (104 atoms): 752 s on 16 vCPUs (AMD EPYC)."]}